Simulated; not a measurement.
{"formula": "CaCoP2O7", "space_group": "P-1", "property": "quasiparticle band gap", "method": {"name": "G₀W₀ from r²SCAN, without phonons or spin–orbit coupling, but for the values that name the coupling", "program": "VASP 6.6.1", "known_error": "In our tests on 16 magnetic insulators of 3d metals, G₀W₀ from r²SCAN missed the measured gap, mostly an optical one, by 0.35 eV on average and by 1.1 at worst, and was usually too narrow."}, "notes": ["The d orbitals of Co are filled as in the ground state, but neither r²SCAN nor G₀W₀ has a U.", "Whether the gap is direct is judged in the zone of the magnetic cell, which is twice as large as the crystal's primitive cell and folds its bands.", "Excitations within a partly filled d shell can absorb light far below this gap.", "VASP gives the quasiparticle levels, in the ground state's magnetic order, and our own scripts extrapolate them in k-points and basis and interpolate them between k-points.", "The remaining notes are on the crystal's structure and ground state.", "r²SCAN+U can choose the wrong magnetic order, or give one to a crystal that really has none."], "caution": "Some of these results are doubtful; see the notes after them.", "values": {"band_gap_eV": 4.95, "gap_type": "direct, or nearly so", "least_direct_gap_eV": 4.95, "numerical_error_eV": 0.18, "band_gap_with_spin_orbit_eV": 4.95, "band_gap_in_r²SCAN_eV": 1.89, "quasiparticle_weight_at_valence_top": 0.73, "quasiparticle_weight_at_conduction_bottom": 0.72}, "structure": {"cell": {"a": 6.563, "b": 6.543, "c": 6.462, "alpha": 96.83, "beta": 87.56, "gamma": 114.02}, "sites": [["Ca", "2i", 0.1918, 0.2366, 0.3696], ["Co", "2i", 0.2249, 0.6, 0.8506], ["P", "2i", 0.2544, 0.7333, 0.3585], ["P", "2i", 0.3251, 0.1382, 0.8729], ["O", "2i", 0.1325, 0.5525, 0.1779], ["O", "2i", 0.1382, 0.882, 0.4385], ["O", "2i", 0.1509, 0.8992, 0.8788], ["O", "2i", 0.2565, 0.2929, 0.7642], ["O", "2i", 0.3028, 0.6132, 0.5267], ["O", "2i", 0.4329, 0.2487, 0.0856], ["O", "2i", 0.482, 0.8992, 0.2699]], "relaxed_in": "r²SCAN+U (U = 2.3 eV on Co)", "starting_structure": "a calculated one from the Materials Project"}, "ground_state": {"method": "r²SCAN+U", "program": "our DFT code", "energy_above_hull_meV_per_atom": 5, "band_gap_eV": 3.79, "magnetic_order": "antiferromagnetic"}, "notes_on_the_results": {"notes": ["Other k-points, in another valley or along a flat band, lie so near an edge in energy that whether the gap is direct is too close to tell.", "By their charge within the atoms' spheres, the states at the top are 81% Co d and 11% O p, and those at the bottom 86% Co d. In these runs r²SCAN's own gap is 1.89 eV. The electrons' permittivity ε∞, in the RPA on r²SCAN's orbitals, is 2.9 on the finest mesh. The quasiparticles' weights Z are 0.73 at the top and 0.72 at the bottom.", "Convergence: meshes of 2 and 8 k-points, with the screening and the empty bands cut off at 100 eV, put the two edge states 5.63 eV apart. Extrapolating the mesh changes that by 0.00 eV, and extrapolating the basis by −0.68 eV. These steps are numerical, and only their sum is G₀W₀'s gap. The basis's effect was found on a coarse mesh, in the chemical cell with parallel spins, with cutoffs of up to 340 eV, and carried to these states by a fit on their orbitals. The gap's numerical error is about ±0.18 eV, mostly from the basis.", "With spin–orbit coupling and the spins along c, the gap is 4.95 eV. The shifts are those of like states in self-consistent r²SCAN+U, at the edges' k-points and others near them in energy. That run has a U of 4 eV, starts from the collinear filling of the d orbitals, and tries no other.", "The remaining notes are on the crystal's structure and ground state.", "The crystal's relaxation moved far from the starting structure.", "The crystal lies 5 meV per atom above another structure of this formula, one built by analogy with a form of CaCuP₂O₇, in space group P2_1/c."]}, "run_times": {"this_property": ["VASP, G₀W₀@r²SCAN quasiparticle energies with ground states in r²SCAN+U and r²SCAN, 2 runs (100 eV screening cutoff, spin-polarised): 3.6 min (22 atoms, 1 k-point, 656 bands) and 37 min (44 atoms, 2 k-points, 1,296 bands) on 16 vCPUs.", "VASP, G₀W₀@r²SCAN quasiparticle energies with ground states in r²SCAN+U and r²SCAN, 3 runs (spin-polarised): from 18 min (22 atoms, 1 k-point, 2,464 bands, 260 eV screening cutoff) to 1.7 h (44 atoms, 2×2×2 k-mesh, 1,312 bands, 100 eV screening cutoff) on 32 vCPUs, summing to 2.5 h.", "VASP, r²SCAN+U band energies with and without spin–orbit coupling, including ground states in r²SCAN+U and r²SCAN (44 atoms, 1 k-point, spin-polarised): 65 min on 16 vCPUs (AMD EPYC).", "Together these used 109 vCPU-hours."]}}